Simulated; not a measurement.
{"formula": "NaNpP2O7", "space_group": "C2", "property": "refractive index and optical absorption", "method": {"name": "r²SCAN by independent particles, moved to HSE06's gap, without excitons, local fields, phonons or spin–orbit coupling", "program": "dft", "known_error": "We have no test on magnets, and in our tests on 54 other crystals with direct gaps over 1.2 eV, it missed the refractive index measured below the gap by 3% on average."}, "notes": ["In a magnet one shift for all transitions is crude, and those within an ion's own shell, which colour many such crystals, are missing. With Np, spin–orbit coupling could lower the edge by anything from almost nothing to about 1.2 eV, and no value from this spectrum is corrected for that. If p, d or f levels of Np form a band edge, spin–orbit coupling mixes them, which can brighten a weak or forbidden transition, though not one that parity forbids, and can shrink the spread between polarisations. r²SCAN misplaces the f levels of Np, so the transitions from or to them are unreliable.", "Spin–orbit coupling, which is left out, splits a partly filled f shell, and may change the gap and this spectrum markedly.", "The onsets share the error of HSE06's gap. We have no test on such magnets, and in our tests on four magnetic dioxides of actinides HSE06 missed the measured gap by 0.3 eV on average.", "The remaining notes are on the crystal's structure and ground state.", "A partly filled 5f shell has several states in r²SCAN, and a calculation can end in one that is up to 0.1 eV per atom above the lowest, with another gap and another ranking of the magnetic orders.", "The ground state's moments on neptunium are the spins alone, without the orbital moments that spin–orbit coupling brings. The real moments on neptunium, and their order, may be quite different, or they may vanish.", "r²SCAN puts the filled 5f levels of neptunium too high and the empty ones too low, so the real gap may be much wider than r²SCAN's, as it was by 1.5 to 2 eV in our tests of three dioxides.", "With spin–orbit coupling a gap in r²SCAN is usually too narrow, so it needn't be nearer the real one than the gap without.", "r²SCAN can choose the wrong magnetic order, or give one to a crystal that really has none."], "caution": "The crystal's structure or ground state is in some doubt; see the notes after the results.", "values": {"refractive_index_at_long_wavelengths": 1.65, "electronic_permittivity": 2.73, "refractive_index_at_589_nm": 1.67, "refractive_index_at_589_nm_by_polarisation": {"at 4° from a": 1.65, "nearly perpendicular to the ab plane": 1.66, "along b": 1.7}, "birefringence_at_long_wavelengths": 0.043, "birefringence_at_589_nm": 0.051, "abbe_number": 42, "onset_of_direct_absorption_at_1_per_μm_eV": 3.5, "onset_above_band_gap_eV": 0.25, "onset_of_direct_absorption_at_10_per_μm_eV": 4.88, "direct_absorption_at_589_nm_per_μm": 0, "efficiency_of_an_ideal_solar_cell_0.5_μm_thick_by_direct_absorption_percent": 1.3}, "structure": {"cell": {"a": 7.037, "b": 9.415, "c": 4.767, "beta": 101.94}, "sites": [["Na", "2a", 0, 0, 0], ["Np", "2a", 0, 0.617, 0], ["P", "4c", 0.2037, 0.2959, 0.4224], ["O", "2b", 0, 0.2518, 0.5], ["O", "4c", 0.1517, 0.8097, 0.2942], ["O", "4c", 0.1821, 0.4344, 0.2567], ["O", "4c", 0.2456, 0.1695, 0.244]], "relaxed_in": "r²SCAN", "starting_structure": "a calculated one from the Alexandria database"}, "ground_state": {"method": "r²SCAN", "program": "dft", "energy_above_hull_meV_per_atom": 61, "magnetic_order": "ferromagnetic", "kind_of_order_is_decided_in_this_method": false}, "notes_on_the_results": {"notes": ["Every transition is moved up by 1.49 eV, which makes the least direct gap 3.29 eV, as in HSE06. The band gap in HSE06 is 3.24 eV, and without phonons nothing is absorbed between the two.", "The transition across r²SCAN's least direct gap, at Γ, is weak: its Kane energy 2|p|²/m is 0.02 eV, as a mean over polarisations. No transition at that point up to 3.0 eV higher has a mean Kane energy of 1 eV.", "Some polarisation reaches 1 per μm at 3.35 eV, and at 3.69 eV all of them do, a spread of 0.34 eV. The first polarisation lies along b and the last at 31° from a, 90° apart. In between, the strongest absorption falls back to 1.3 per μm, at 3.46 eV.", "Up to 10 eV, the mean ε₂, smoothed by 0.1 eV, has a peak of 0.94 at 5.2 eV.", "The remaining notes are on the crystal's structure and ground state.", "The magnetic order is undecided, since the lowest states are too close to rank with confidence.", "The gap depends on the order: in r²SCAN and on the same k-points, another state, with opposed spins and no net moment, has a gap that is 0.07 eV wider."]}, "run_times": {"this_property": ["HSE06 single point with band energies, 2 runs (11 atoms, 54 k-points, bands at 6 k-points, spin-polarised): 2.7 to 5.2 min each on 16 vCPUs (Intel Xeon).", "PBEsol+U single point, 2 runs (11 atoms, 16 k-points, spin-polarised): 6 to 85 s each on 4 vCPUs (Intel Xeon).", "PBEsol+U search for the lowest filling of the orbitals (11 atoms, 16 k-points, spin-polarised, light settings): 82 s on 4 vCPUs (Intel Xeon).", "r²SCAN single point with independent-particle optics, 2 runs (11 atoms, 288 k-points, spin-polarised): 65 s (1 k-point for the optics, 29 empty bands) and 4.7 min (46 empty bands, k·p interpolation between the k-points) on 16 vCPUs (Intel Xeon).", "Together these used 3.8 vCPU-hours."]}}